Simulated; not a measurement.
{"film": "amorphous In–Ga–Zn oxide (In:Ga:Zn = 2:1:1)", "defect": "one added H", "method": "Plane-wave PAW DFT in VASP 6.6.1, with the potentials In_d, Ga_d_GW, Zn, O and H, at 450 eV, in a periodic amorphous cell of about 72 metal atoms, made self-consistent at the one k-point (¼, ¼, ¼). Each run begins with a rough one in PBEsol, which in a charged cell gives a BRMIX warning, as it starts from neutral atoms. Every run is a single point at a structure that r²SCAN relaxed in our DFT code, in a cell that a learned potential had quenched. A defect's structure is a minimum from a search about one site. It needn't be the lowest there, nor its charge the stable one. The cell has one defect for about 100 O, and a uniform background cancels any charge. Its O are matched to the perfect film's by the least movement, which also names any vacant site, and a distance from the defect is from the nearest of that site and its H. r²SCAN and LAK are meta-GGAs, and HSE06 is a screened hybrid. A shift is a core electron's binding energy, as XPS sees it, less its element's mean in the perfect cell. An initial-state shift has no hole, and is that of the depth of r²SCAN's 1s level, for the metals too. A shift with the hole comes from the cost in total energy of taking an electron from one atom's O 1s, In 3d, Ga 2p or Zn 2p shell and out of the cell, while the valence electrons relax, without spin, and the atoms and the other core electrons are held. That cost less the 1s level's depth is set against its mean over eight O, or two atoms of that metal, drawn at random from the perfect cell, and the difference is added to the initial-state shift. A defect's cell is aligned with the perfect one on the levels of the half of the atoms that lie furthest from the defect. The atoms described are any hydroxyl's O, the nearest metal to any H on metal and, where electrons are trapped, the nearby metal or pair of metals whose spheres gain most s electrons in r²SCAN. Beside an H, those must also match the metals that hold the electrons in our DFT code. If that leaves no O or no metal, the most changed one is added, which is that within 4 Å whose 1s level the defect moves most, up or down. In, Ga and Zn count as bonded to O within 2.65, 2.35 and 2.5 Å, and to H within 2.45, 2.2 and 2.25, and H to O within 1.3.", "film's_making": "The film is modelled by 8 cubic, periodic and stoichiometric cells of 171 atoms, with no surface and no hydrogen of their own. A learned potential cooled each from a melt, at 10 K/ps from 1,900 to 700 K, at no pressure. r²SCAN relaxed the cells to zero pressure, though a cube keeps a shear stress of about 1 GPa, and aged them: it put a vacancy (neutral, and +2) or a proton at each O, or a hydride beside each metal atom, relaxed, undid that and relaxed again, and kept any form that was over 0.04 eV lower with no O–O or metal–metal bond. A wider search can still find lower ones. A sputtered or ALD film isn't made so, and its structure may differ.", "known_errors": "An initial-state shift can have the wrong sign beside a defect: in our first 450 or so defects, r²SCAN's hole added 0.4 to 1.0 eV at a hydroxyl, and took 0.3 to 1.0 eV from a metal with trapped electrons, 0.2 ± 0.1 from a hydride's metal and 0.1 ± 0.2 from an O beside a vacancy. Beside a charged defect that was alone, with no free carriers, the shifts would be roughly 0.2 eV higher for each positive charge and lower for each negative one, which can be 100% of them, and that isn't added. The few drawn atoms leave the zero of the shifts with a hole unsure by about 0.04 eV, or 8% of a shift of 0.5 eV. In five defects' cells, a cutoff of 600 eV or four k-points moved r²SCAN's shifts by at most 0.01 eV, or 2% of their mean size. Between gases, such shifts were within about 5% of those of PySCF with all electrons, though each metal had only two or three gases. No larger cell was tried, and no second code has repeated a film.", "lab_check": "Against hydroxyls' measured O 1s shifts in eight crystalline hydroxides and oxyhydroxides, r²SCAN's were 14% (0.16 eV) off on average, mostly too small, which passes our bar of 25%. LAK's and HSE06's were 12% off. In amorphous InGaZnO₄, ZnGa₂O₄ and ZnAl₂O₄, seven separations of O 1s from a metal's line, less the same in that metal's own oxide, were 92% (0.23 eV) off in r²SCAN, which misses that bar, though the sources themselves scatter by 0.1 to 0.3 eV. The shifts of metal–metal bonds in GaSe and InSe had the right sign and were 33% too small, but are too few for a test. No shift at a vacancy or a hydride was checked.", "series": "XPS shifts: added H atoms in amorphous In–Ga–Zn oxide (In:Ga:Zn = 2:1:1)", "cell": {"name": "cell 1, site 144", "atoms_with_no_defect": "In36 Ga18 Zn18 O99", "side_Å": 13.07, "film's_density_g/cm³": 6.1}, "charge": "−1", "hydrogen_is": "a hydroxyl", "atoms_within_4_Å_of_the_defect_or_described_below,_by_their_numbers_in_this_cell,_xyz_in_Å": "H 171: 0.00 0.00 0.00; O 80: -0.06 0.36 0.95; O 137: 0.32 -0.54 -1.35; Ga 45: -1.83 0.74 1.31; Zn 54: 1.18 1.18 -1.92; In 20: 0.87 -1.06 2.20; Zn 55: 2.01 -1.62 -0.88; O 127: -1.78 -1.92 0.89; Ga 48: -0.70 -1.01 -2.82; O 144: 1.58 -2.58 0.81; O 160: -3.17 0.36 0.10; O 88: 2.61 0.02 1.97; In 17: -0.35 -3.37 0.42; O 114: -2.16 2.54 1.13; O 98: -1.90 -0.07 2.98; In 28: -3.20 -1.71 -0.58; O 132: -2.47 -1.37 -2.48; In 1: 2.24 3.08 -0.49; O 120: 3.72 -0.75 -0.83; O 170: 2.04 0.08 -3.32; O 101: -0.36 -2.61 2.89; O 131: -0.66 -3.58 -1.62; O 162: -1.92 2.97 -1.83", "about_this_form": ["Its H is bonded as at charge +1, and metals nearby trap the two further electrons. Except in Ga-rich films with no In, such forms nearly always lie over their site's form at +1 in HSE06, even with the Fermi level at the conduction edge.", "The film doesn't go back once this defect is undone, so its changes include a lasting rearrangement."], "atoms": [{"line": "O 1s of atom 80", "is": "a hydroxyl's O", "neighbours_(and_how_many_O_each_metal_has)": "Ga at 1.84 Å (4 O), In at 2.12 Å (5 O); H at 1.018 Å", "from_the_defect_Å": 1.02, "in_the_perfect_film": "Ga at 1.82 Å (4 O), Zn at 1.85 Å (3 O), In at 2.09 Å (5 O)", "moved_from_there_Å": 0.08, "initial-state_shift_in_r²SCAN_eV": 0.35, "of_which_the_change_from_the_perfect_film_eV": 0.29, "shift_with_the_hole_eV": {"r²SCAN": 1.11, "LAK": 1.21, "HSE06": 1.14}}, {"line": "In 3d of atom 1", "is": "a metal with a share of the trapped electrons", "neighbours": "O at 2.09, 2.26 and 2.32 Å; nearest metal Zn at 2.60 Å", "from_the_defect_Å": 3.84, "in_the_perfect_film": "O at 2.05, 2.06, 2.10, 2.26 and 2.27 Å; nearest metal Ga at 3.20 Å", "moved_from_there_Å": 0.73, "s_electrons_gained_in_r²SCAN": 0.18, "initial-state_shift_in_r²SCAN_eV": 0.48, "of_which_the_change_from_the_perfect_film_eV": 0.35, "shift_with_the_hole_eV": {"r²SCAN": 0.0, "LAK": 0.02, "HSE06": -0.03}}], "other_atoms_within_4_Å": {"columns": "the atom (and its neighbours), its distance from the defect in Å, its initial-state shift in r²SCAN, and the change in that from the perfect film, in eV", "rows": ["O 137 (GaZn2) 1.49 0.13 0.35", "Ga 45 (4 O) 2.37 0.01 0.15", "Zn 54 (3 O) 2.55 1.10 0.68", "In 20 (5 O) 2.59 0.18 0.08", "Zn 55 (4 O) 2.73 -0.12 0.09", "O 127 (In2Ga) 2.77 0.06 0.10", "Ga 48 (4 O) 3.07 0.18 0.20", "O 144 (In3Zn) 3.13 0.50 -0.01", "O 160 (In2GaZn) 3.19 -0.09 -0.05", "O 88 (In2Ga) 3.27 -0.18 0.01", "In 17 (5 O) 3.41 0.03 0.06", "O 114 (In2Ga) 3.53 -0.24 0.05", "O 98 (In2Ga2) 3.54 0.37 0.08", "In 28 (5 O) 3.68 -0.23 -0.05", "O 132 (InGaZn) 3.76 0.05 0.03", "O 120 (In3Zn) 3.89 -0.17 -0.11", "O 170 (In2Zn2, was In2Zn) 3.90 -0.34 -0.16", "O 101 (In2GaZn) 3.92 -0.03 0.09", "O 131 (In2Ga) 3.98 -0.15 0.05", "O 162 (In3) 3.99 -0.32 0.02"]}, "initial-state_shifts_in_r²SCAN_of_the_cell's_98_O_other_than_a_hydroxyl's": {"mean_change_from_the_perfect_film_of_the_13_within_4_Å_eV": 0.03, "greatest_eV": {"here": 0.9, "at_the_same_sites_in_the_perfect_film": 1.03}, "number_over_+0.8_eV": {"here": 1, "at_the_same_sites_in_the_perfect_film": 1}}, "rough_addition_to_the_shifts_beside_the_defect_if_it_were_alone,_with_no_background_or_free_carriers,_as_a_point_charge_in_the_film's_calculated_static_permittivity_eV": -0.19, "mean_seconds_for_one_hole_on_16_vCPUs,_with_the_last_two_starting_from_r²SCAN's_orbitals": {"the start in PBEsol": 288, "r²SCAN": 533, "LAK": 746, "HSE06": 3293}, "run_times": ["r²SCAN ground state, with core levels and field gradients, in VASP, 2 runs (171 to 172 atoms): 657 to 741 s each on 16 vCPUs (AMD EPYC, Intel Xeon).", "single points with a core hole in r²SCAN, then LAK, then HSE06, in VASP, 2 runs (172 atoms): 4,584 to 5,140 s each on 16 vCPUs (AMD EPYC, Intel Xeon).", "LAK ground state, with core levels and field gradients, in VASP (172 atoms): 846 s on 16 vCPUs (Intel Xeon).", "HSE06 ground state, with core levels and field gradients, in VASP (172 atoms): 2,985 s on 16 vCPUs (Intel Xeon)."]}